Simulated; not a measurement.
{"formula": "Mg2AgAu2", "space_group": "P4/mbm", "property": "relaxed structure and formation energy", "method": {"name": "r²SCAN", "program": "dft", "known_error": "On alloys and other crystals with few anions or none in our tests, it missed measured formation enthalpies by 0.05 eV per atom and volumes by 1.5% on average. Its competing phases and elements may have used any of our builds. Put on one zero, their energies agreed within 0.13 meV per atom in nine of ten, but about one magnetic run in fifty ended in another state."}, "notes": ["A learned potential took the relaxation's first steps, and DFT finished it. No distortion of lower symmetry was looked for, except any that an order of spins or orbitals brings, so the crystal may be unstable against one.", "The values with spin–orbit coupling rest on a further run, with no atom moved. All the others leave it out.", "The hull is built from a list of measured and predicted phases of these elements, in the same method. Most of those were relaxed by a learned potential and then loosely by DFT, which in a few left the potential's cell as it was.", "In our tests the cohesive energies of 22 transition metals missed by 0.4 eV per atom on average, and a compound carries its elements' errors in proportion.", "The states at the Fermi level are averaged over about 0.1 eV.", "The formation energy is relative to hcp Mg, fcc Ag and fcc Au.", "Our list of phases has no other structure of this formula, so none was compared."], "values": {"formation_energy_eV_per_atom": -0.421, "energy_above_hull_meV_per_atom": 67, "cohesive_energy_eV_per_atom": 3.05, "band_gap_eV": 0.0, "states_at_fermi_level_per_eV_per_atom": 0.31, "unenhanced_sommerfeld_coefficient_mJ_per_K2_per_mol_of_atoms": 0.73, "density_g_per_cm3": 9.92, "volume_Å3_per_atom": 18.42, "magnetic_order": "none", "formation_energy_with_spin_orbit_eV_per_atom": -0.431, "band_gap_with_spin_orbit_eV": 0.0, "states_at_fermi_level_with_spin_orbit_per_eV_per_atom": 0.31, "dimensions_of_bonding": 3, "is_polar": false, "nearest_neighbours_Å": {"Mg–Au": 2.69, "Ag–Au": 2.91}, "neighbours": {"Mg": "6 Au (2 at 2.69 and 4 at 2.78 Å) and 4 Ag at 3.25 Å", "Ag": "4 Au at 2.91 Å, 8 Mg at 3.25 Å and 2 Ag at 3.28 Å", "Au": "6 Mg (2 at 2.69 and 4 at 2.78 Å), 1 Au at 2.90 Å and 2 Ag at 2.91 Å"}, "shortest_distances_of_other_pairs_Å": {"Mg–Mg": 3.28}, "lowest_mixture_of_other_formulas": [{"formula": "MgAu", "space_group": "Pm-3m", "share_of_atoms": 0.8, "formation_energy_eV_per_atom": -0.61, "structure_is_from": "the Materials Project"}, {"formula": "Ag", "share_of_atoms": 0.2}], "energy_above_that_mixture_meV_per_atom": 67}, "structure": {"cell": {"a": 7.499, "c": 3.276}, "sites": [["Mg", "4g", 0.1621, 0.6621, 0], ["Ag", "2b", 0, 0, 0.5], ["Au", "4h", 0.3633, 0.8633, 0.5]], "relaxed_in": "r²SCAN", "before_relaxation": {"source": "a calculated one from the Alexandria database", "space_group": "P4/mbm", "cell": {"a": 7.658, "c": 3.22}, "sites": [["Mg", "4g", 0.1625, 0.6625, 0], ["Ag", "2b", 0, 0, 0.5], ["Au", "4h", 0.3641, 0.8641, 0.5]]}}, "notes_on_the_results": {"notes": ["No lower state came from starting with parallel spins."]}, "run_times": {"relaxation_and_ground_state": ["The learned potential PET-MAD, first guess at the structure, which DFT may not use (10 atoms): 11 s on 4 vCPUs (Intel Xeon).", "r²SCAN single point, 5 runs (10 atoms): from 8 s (192 k-points, spin-polarised, light settings) to 24 s (500 k-points) on 4 vCPUs, summing to 77 s.", "r²SCAN relaxation, 2 runs (10 atoms): 8 s (275 k-points, 8 steps) and 14 s (500 k-points, 7 steps) on 16 vCPUs (AMD EPYC).", "r²SCAN single point with band energies (10 atoms, 252 k-points, bands at 140 k-points): 7 s on 16 vCPUs (AMD EPYC).", "r²SCAN single point with density of states (10 atoms, 108 k-points, 864-point k-mesh for the density of states): 15 s on 4 vCPUs (Intel Xeon).", "r²SCAN+SOC single point with density of states (10 atoms, 108 k-points, 864-point k-mesh for the density of states): 18 s on 16 vCPUs (AMD EPYC).", "Together these used 19 vCPU-minutes."]}}